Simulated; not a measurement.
{"formula": "Cs3LaU2O9", "space_group": "P-3m1", "property": "spin–orbit splittings at the band edges", "method": {"name": "r²SCAN with spin–orbit coupling", "program": "dft", "known_error": "In our tests on 11 semiconductors with no atom heavier than tellurium, r²SCAN's split-off energies were typically 5% under the measured ones (in Carrier and Wei, arXiv:cond-mat/0403409), while its gaps are usually too narrow, and its spin splittings have had only one test against measurement (Sakano et al., arXiv:1205.3005)."}, "notes": ["The bands, and so the gap, were made self-consistent with spin–orbit coupling, with no atom moved.", "The crystal has an inversion, which with time reversal keeps every level twofold, so no band's spins are split.", "The remaining notes are on the crystal's structure and ground state.", "Where empty 5f levels set the gap, that in r²SCAN can be far narrower than a hybrid functional's, and we haven't tested it against measurement.", "With spin–orbit coupling a gap in r²SCAN is usually too narrow, so it needn't be nearer the real one than the gap without."], "values": {"r²SCAN_gap_without_the_coupling_eV": 2.05, "r²SCAN_gap_with_the_coupling_eV": 1.49, "valence_top_at": "Γ", "conduction_bottom_at": "A", "valence_spin_splitting_meV": 0, "valence_spin_splitting_coefficient_α_eV_Å": 0, "conduction_spin_splitting_meV": 0, "conduction_spin_splitting_coefficient_α_eV_Å": 0}, "structure": {"cell": {"a": 6.305, "c": 7.726}, "sites": [["Cs", "1a", 0, 0, 0], ["Cs", "2d", "1/3", "2/3", 0.3381], ["La", "1b", 0, 0, 0.5], ["U", "2d", "1/3", "2/3", 0.8408], ["O", "3e", 0.5, 0, 0], ["O", "6i", 0.1814, 0.8186, 0.688]], "relaxed_in": "r²SCAN", "starting_structure": "a calculated one from the Alexandria database"}, "ground_state": {"method": "r²SCAN", "program": "dft", "energy_above_hull_meV_per_atom": 60, "magnetic_order": "none"}, "notes_on_the_results": {"notes": ["Without the coupling, the valence edge at Γ has three levels within 16 meV. With it, the second pair of levels there lies 19 meV lower than the first, and the third 893 meV lower. The closest fit to one threefold level has a split-off energy of 884 meV. That doesn't count as a value, since without the coupling another level lies 514 meV lower, and the coupling here may be strong enough to mingle the two.", "Without the coupling, the conduction edge isn't a threefold level that lies clear of the other bands, so it gets no split-off energy."]}, "run_times": {"this_property": ["r²SCAN+SOC single point with band energies (15 atoms, 36 k-points, with a search for the band edges over many further k-points): 12 s on 16 vCPUs (Intel Xeon)."]}}